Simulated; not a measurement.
{"formula": "W3MoSe8", "space_group": "P-6m2", "property": "second-order optical susceptibility", "method": {"name": "r²SCAN perturbation theory to third order, for the electrons at low frequency with the ions held, on the structure from r²SCAN+rVV10", "program": "The DFT code, with our own scripts for the figures over directions", "known_error": "In our tests on CdTe, ZnGeP₂, GaAs and ZnO, whose gaps in r²SCAN are under 1.5 eV, the largest entries were 1.2, 1.2, 1.35 and 3.2 times those measured with infrared light (ZnO's by Zu et al., arXiv:2304.14532), and a smaller entry was far rougher."}, "notes": ["The response has local fields but no excitons, and keeps r²SCAN's own gap, which is about 1.2 eV on its k-mesh, though a mesh can miss the band edges.", "d is half of χ⁽²⁾, in Voigt's notation with x along a and z along c. Symmetry, and Kleinman's at low frequency, gives the entries that aren't listed, and all change sign in the inverted crystal.", "A powder's d is Kurtz and Perry's root mean square over orientations, which ignores phase matching. The largest d is a size, without its sign.", "Miller's ratio is the powder's d over the cube of the mean linear susceptibility.", "A direction in square brackets is a lattice vector's.", "The values leave out spin–orbit coupling."], "caution": "The crystal's structure or ground state is in some doubt; see the notes after the results.", "structure": {"cell": {"a": 3.301, "c": 26.27}, "sites": [["W", "1a", 0, 0, 0], ["W", "2h", "1/3", "2/3", 0.2502], ["Mo", "1b", 0, 0, 0.5], ["Se", "2g", 0, 0, 0.1868], ["Se", "2g", 0, 0, 0.3136], ["Se", "2h", "1/3", "2/3", 0.0634], ["Se", "2h", "1/3", "2/3", 0.4369]], "relaxed_in": "r²SCAN+rVV10", "starting_structure": "a calculated one from the Alexandria database"}, "values": {"powder_d_pm_per_V": 4.1, "largest_d_with_pump_and_harmonic_polarised_alike_pm_per_V": 5.94, "light_polarised_for_that_d": "along [1 −1 0]", "d_pm_per_V": {"d22": 5.94}, "refractive_indices_for_light_polarised": {"across c": 3.848, "along c": 2.536}, "miller_ratio_pm_per_V": 0.003}, "ground_state": {"method": "r²SCAN+rVV10", "program": "dft", "energy_above_hull_meV_per_atom": 1, "magnetic_order": "none"}, "notes_on_the_results": {"notes": ["The remaining notes are on the crystal's structure and ground state.", "The crystal's relaxation began in space group P3m1 with 12 atoms in the primitive cell, and ended within 0.03 Å of the higher symmetry of space group P-6m2.", "At its size, the gap in r²SCAN+rVV10 is typically 20 to 40% too narrow, by our tests, and can be under half the real one."]}, "run_times": {"this_property": ["r²SCAN DFPT Raman tensors and χ⁽²⁾ with their ground state (12 atoms, 49 k-points, 392-point k-mesh for the density and further k-points of its own for the field's response): 5.4 min on 16 vCPUs (AMD EPYC)."]}}